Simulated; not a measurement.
{"formula": "Ba4GaTaO8", "space_group": "Cmmm", "property": "refractive index and optical absorption", "method": {"name": "r²SCAN by independent particles, moved to HSE06's gap, without excitons, local fields, phonons or spin–orbit coupling", "program": "dft", "known_error": "In our tests on 54 crystals with direct gaps over 1.2 eV, it missed the refractive index measured below the gap by 3% on average, while Abbe numbers were about a quarter too high, and absorption near the edge was often only half the measured."}, "notes": ["The onsets share the error of HSE06's gap. In our tests on 35 oxides of early transition metals to which it gave over 4 eV, HSE06's gap was always wider than the measured one, mostly an edge of absorption, by 1.0 eV on average.", "Coordinates of k are in the reciprocal axes of the conventional cell.", "The remaining notes are on the crystal's structure and ground state.", "In a wide-gap oxide of Ti, V, Nb, Ta, Mo or W, the gap in r²SCAN is typically 0 to 15% below the measured edge of absorption, by our tests."], "values": {"refractive_index_at_long_wavelengths": 1.99, "electronic_permittivity": 3.98, "refractive_index_at_589_nm": 2.03, "refractive_index_at_589_nm_by_polarisation": {"along a": 2.03, "along b": 2.04, "along c": 2.03}, "birefringence_at_long_wavelengths": 0.014, "birefringence_at_589_nm": 0.015, "abbe_number": 37, "onset_of_direct_absorption_at_1_per_μm_eV": 5.04, "onset_above_band_gap_eV": 0.2, "onset_of_direct_absorption_at_10_per_μm_eV": 5.72, "direct_absorption_at_589_nm_per_μm": 0, "efficiency_of_an_ideal_solar_cell_0.5_μm_thick_by_direct_absorption_percent": 0.0}, "structure": {"cell": {"a": 5.76, "b": 13.257, "c": 5.75}, "sites": [["Ba", "4i", 0, 0.3527, 0], ["Ba", "4j", 0, 0.144, 0.5], ["Ga", "2a", 0, 0, 0], ["Ta", "2c", 0.5, 0, 0.5], ["O", "4i", 0, 0.1483, 0], ["O", "4j", 0, 0.348, 0.5], ["O", "8o", 0.2559, 0, 0.2557]], "relaxed_in": "r²SCAN", "starting_structure": "a calculated one, made by putting other elements into a structure from the Materials Project or the Crystallography Open Database and relaxing it with the learned potential PET-OMat"}, "ground_state": {"method": "r²SCAN", "program": "dft", "energy_above_hull_meV_per_atom": 0, "magnetic_order": "none"}, "notes_on_the_results": {"notes": ["Every transition is moved up by 1.03 eV, which makes the least direct gap 4.84 eV, as in HSE06. That is also its band gap.", "The transition across r²SCAN's least direct gap, at the zone-boundary point k = (0, 1, 0), is weak: its Kane energy 2|p|²/m is 0.37 eV, as a mean over polarisations (0.56 along a, 0.00 along b and 0.56 along c). That is summed over the 3 transitions within about 0.03 eV of the lowest. The first transition at that point whose mean Kane energy is 1 eV or more lies 1.85 eV higher.", "Some polarisation reaches 1 per μm at 4.99 eV, and at 5.19 eV all of them do, a spread of 0.20 eV. By axis, it is first reached at 5.06 eV along a, 5.19 eV along b and 4.99 eV along c.", "Up to 12 eV, the mean ε₂, smoothed, has peaks of 5.5 at 7.4 eV and 5.2 at 9.4 eV."]}, "run_times": {"this_property": ["HSE06 single point with band energies (14 atoms, 36 k-points, bands at 5 k-points): 21 s on 16 vCPUs (AMD EPYC).", "r²SCAN single point with independent-particle optics, 2 runs (14 atoms, 96 k-points): 26 s (1 k-point for the optics, 51 empty bands) and 10 min (71 empty bands) on 4 vCPUs (AMD EPYC).", "Together these used 48 vCPU-minutes."]}}